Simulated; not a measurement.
{"formula": "K2CrPu3O12", "space_group": "C2/m", "property": "relaxed structure and formation energy", "method": {"name": "r²SCAN", "program": "dft", "known_error": "On compounds of Pa to Cm in our tests, with or without rVV10, it missed over 50 measured formation enthalpies by 0.07 to 0.08 eV per atom and 147 volumes by 2.2% on average."}, "notes": ["A learned potential took the relaxation's first steps, and DFT finished it. No distortion of lower symmetry was looked for, except any that an order of spins or orbitals brings, so the crystal may be unstable against one.", "The values with spin–orbit coupling rest on a further run, with no atom moved and the spins started along c. All the others leave it out. With Pa to Cm we haven't tested the coupling's effect on the formation energy against measurement, and it can differ much between functionals and between programs.", "The hull is built from a list of measured and predicted phases of these elements, in the same method. Most of those were relaxed by a learned potential and then loosely by DFT, which in a few left the potential's cell as it was.", "In our tests the cohesive energies of 22 transition metals missed by 0.4 eV per atom on average, and a compound carries its elements' errors in proportion.", "In our tests the cohesive energies of Th to Cm missed by up to 1 eV per atom.", "The density takes Pu's mass number as 244.", "A label such as Pu1 counts that element's sites, in the structure's order.", "Our list of phases has no other structure of this formula, so none was compared.", "A partly filled 5f shell has several states in r²SCAN, and a calculation can end in one that is up to 0.1 eV per atom above the lowest, with another gap and another ranking of the magnetic orders. An order of the 5f electrons can distort a crystal far more here than it really does: in our tests it strained a cubic one by 3.5%.", "The moments on plutonium are the spins alone, without the orbital moment, which opposes the spin and is usually as large or larger. The real moments on plutonium, and their order, may be quite different, or they may vanish.", "Plutonium has no stable isotope, so this crystal is radioactive.", "r²SCAN can choose the wrong magnetic order, or give one to a crystal that really has none."], "structure": {"cell": {"a": 12.27, "b": 7.757, "c": 7.378, "beta": 120.83}, "sites": [["K", "4i", 0.3232, 0, 0.5168], ["Cr", "2a", 0, 0, 0], ["Pu", "2c", 0, 0, 0.5], ["Pu", "4e", 0.25, 0.25, 0], ["O", "4i", 0.0554, 0, 0.2933], ["O", "4i", 0.325, 0, 0.0782], ["O", "8j", 0.1251, 0.1792, 0.0639], ["O", "8j", 0.1319, 0.1832, 0.6626]], "relaxed_in": "r²SCAN", "before_relaxation": {"source": "a calculated one from the Alexandria database", "space_group": "R-3m", "cell": {"a": 7.827, "c": 17.537}, "sites": [["K", "6c", 0, 0, 0.357], ["Cr", "3a", 0, 0, 0], ["Pu", "9d", 0.5, 0, 0.5], ["O", "18h", 0.1233, 0.8767, 0.9385], ["O", "18h", 0.1265, 0.8735, 0.1964]]}}, "values": {"formation_energy_eV_per_atom": -2.447, "energy_above_hull_meV_per_atom": 182, "cohesive_energy_eV_per_atom": 5.17, "band_gap_eV": 0.58, "gap_is_direct": false, "least_direct_gap_eV": 0.64, "density_g_per_cm3": 5.81, "volume_Å3_per_atom": 16.75, "magnetic_order": "ferromagnetic", "kind_of_order_is_decided_in_this_method": true, "net_moment_μB_per_formula_unit": 8.0, "formation_energy_with_spin_orbit_eV_per_atom": -2.534, "band_gap_with_spin_orbit_eV": 0.54, "dimensions_of_bonding": 3, "is_polar": false, "nearest_neighbours_Å": {"Pu–O": 1.9, "Cr–O": 1.91, "K–O": 2.82}, "neighbours": {"K": "8 O at 2.82 to 3.36 Å [3 more O at 3.76 to 3.79 Å]", "Cr": "6 O (2 at 1.91 and 4 at 1.94 Å) [CrO₆ octahedron, angles 87 to 93°]", "Pu1": "6 O (2 at 1.96 and 4 at 2.02 Å) [PuO₆ octahedron]", "Pu2": "6 O (2 at 1.90, 2 at 2.10 and 2 at 2.21 Å) [PuO₆ octahedron, uneven bonds, angles 86 to 94°]", "O1": "1 Cr at 1.91 Å, 1 Pu at 1.96 Å and 1 K at 2.82 Å", "O2": "2 Pu at 2.10 Å (135° apart) and 1 K at 3.25 Å", "O3": "1 Pu at 1.90 Å, 1 Cr at 1.94 Å and 1 K at 3.27 Å", "O4": "2 Pu at 2.02 and 2.21 Å (134° apart) and 2 K at 2.97 and 3.36 Å"}, "shortest_distances_of_other_pairs_Å": {"Cr–Pu": 3.63, "K–Cr": 3.84, "Pu–Pu": 3.88, "K–Pu": 3.9}, "lowest_mixture_of_other_formulas": [{"formula": "PuO2", "space_group": "Fm-3m", "share_of_atoms": 0.5, "formation_energy_eV_per_atom": -3.581, "structure_is_from": "the Materials Project"}, {"formula": "K2CrO4", "space_group": "Pnma", "share_of_atoms": 0.389, "formation_energy_eV_per_atom": -2.149, "structure_is_from": "the Materials Project"}, {"formula": "O2", "space_group": "C2/m", "share_of_atoms": 0.111, "formation_energy_eV_per_atom": -0.028, "structure_is_from": "the Materials Project"}], "energy_above_that_mixture_meV_per_atom": 182}, "notes_on_the_results": {"notes": ["The crystal's relaxation began in space group R-3m with 18 atoms in the primitive cell, and didn't keep that symmetry.", "Through its 6 O, Cr shares corners with 6 Pu. Through its 6 O, each Pu shares corners with 2 Cr and 4 Pu (Pu–O–Pu 134 to 135°). That count leaves out K.", "The formation energy is relative to bcc K, antiferromagnetic bcc Cr, distorted δ-Pu (not its usual form, antiferromagnetic in r²SCAN, unlike the real metal) and O₂ molecules.", "The band gap is indirect, from Γ to the zone-boundary point k = (1, 0, −0.5). Both edges of the gap belong to the majority spin. The least direct gap within one spin lies at Γ. r²SCAN puts the filled 5f levels of plutonium too high and the empty ones too low, so the real gap may be much wider than r²SCAN's, as it was by 1.5 to 2 eV in our tests of three dioxides. Here k is in the reciprocal axes of the conventional cell.", "Spin–orbit coupling changes the gap by at most a third, and on average narrows the direct gaps by under a third of the least one, so the bands are taken not to be inverted by it."]}, "run_times": {"relaxation_and_ground_state": ["The learned potential PET-OMat, first guess at the structure, which DFT may not use (18 atoms): 9 s on 4 vCPUs (AMD EPYC).", "r²SCAN single point, 7 runs (18 atoms): from 54 s (108 k-points, spin-polarised, light settings) to 73 s (98 k-points, spin-polarised, light settings) on 4 vCPUs (Intel Xeon), summing to 7.3 min.", "r²SCAN single point, 32 runs (spin-polarised): from 14 s (36 atoms, 49 k-points, light settings) to 7.5 min (36 atoms, 64 k-points, light settings) on 16 vCPUs, summing to 59 min.", "r²SCAN relaxation, 5 runs (spin-polarised): from 93 s (18 atoms, 5×5×5 k-mesh, 7 steps) to 46 min (36 atoms, 32 k-points, 29 steps) on 16 vCPUs, summing to 84 min.", "r²SCAN single point with band energies, 3 runs (18 atoms, spin-polarised): from 46 s (48 k-points, bands at 14 k-points) to 3.3 min (5×5×5 k-mesh, bands at 145 k-points) on 16 vCPUs (Intel Xeon), summing to 5.8 min.", "r²SCAN+SOC single point with band energies, 2 runs (18 atoms, 48 k-points): 3.0 min (bands at 14 k-points) and 22 min (with a search for the band edges over many further k-points) on 16 vCPUs.", "Together these used 47 vCPU-hours."]}}